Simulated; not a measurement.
{"formula": "AmOI", "space_group": "P4/nmm", "property": "Bader charges", "method": {"name": "r²SCAN+rVV10, with Bader's analysis of the density", "program": "our DFT code", "known_error": "In our tests on over 100 crystals, our DFT code's and VASP's mean charges of an element differed by 0.01 e in the median, and by about 0.3 e at most, in perchlorates, where our DFT code's match a calculation with all the electrons."}, "notes": ["A Bader charge is not an oxidation state: in a salt it's usually smaller, and in an alloy it also counts how the atoms share the space.", "Our own script averages the atoms' charges, and gives any maximum of the density on a bond between two like atoms of a non-metal or metalloid to those atoms.", "Electrons between the atoms, as in an electride, count as an atom's unless the density has a maximum there.", "The values leave out spin–orbit coupling.", "The remaining notes are on the crystal's structure and ground state.", "Nearly all the compounds of Am from which the hull is built are copies of like elements' compounds, so a missing competing phase is likelier than usual.", "A partly filled 5f shell has several states in r²SCAN, and a calculation can end in one that is up to 0.1 eV per atom above the lowest, with another gap and another ranking of the magnetic orders. In our tests against measurement, r²SCAN bound trivalent americium too weakly, by about 0.8 eV for each Am atom, and tetravalent by 0.4. So it can make americium divalent where it really isn't.", "The ground state's moments on americium are the spins alone, without the orbital moments that spin–orbit coupling brings. In trivalent americium, the usual kind, the orbital moment cancels the spin, so americium may really have no moment.", "r²SCAN+rVV10 can give a metal moments that are too large, or that the real one lacks, and can choose the wrong order."], "caution": "The crystal's structure or ground state is in some doubt; see the notes after the results.", "structure": {"origin_choice": 2, "cell": {"a": 3.998, "c": 9.257}, "sites": [["Am", "2c", 0.25, 0.25, 0.1282], ["O", "2a", 0.75, 0.25, 0], ["I", "2c", 0.25, 0.25, 0.6696]], "relaxed_in": "r²SCAN+rVV10", "starting_structure": "a guess, made by putting other elements into another crystal's structure, with its cell estimated from like compounds, by learned potentials and a fit to DFT's volumes"}, "values": {"mean_charges_e": {"Am": 1.97, "O": -1.3, "I": -0.67}, "mean_basin_volumes_Å3": {"Am": 19.1, "O": 12.1, "I": 42.8}}, "ground_state": {"method": "r²SCAN+rVV10", "program": "our DFT code", "energy_above_hull_meV_per_atom": 0, "magnetic_order": "ferromagnetic", "kind_of_order_is_decided_in_this_method": false}, "notes_on_the_results": {"notes": ["The remaining notes are on the crystal's structure and ground state.", "The magnetic order is undecided, since the lowest states are too close to rank with confidence.", "r²SCAN puts the filled 5f levels of americium too high and the empty ones too low, which can close a gap, and then makes its magnetic order unreliable. Such salts are usually insulators, so the real crystal may well have a gap.", "Spin–orbit coupling takes the ground state's density of states at the Fermi level from 0.30 to 0.98 per eV per atom. So large a change may come from a sharp peak, and is then unreliable."]}, "run_times": {"this_property": ["Our DFT code, r²SCAN+rVV10 single point with Bader charges (6 atoms, 648 k-points, spin-polarised): 1.9 min on 4 vCPUs (Intel Xeon)."]}}